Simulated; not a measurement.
{"material": "amorphous SiO₂/largely crystalline HfO₂ with an oxide layer of 50% Ga and 50% Sr", "family": "dipole layers between amorphous silica and largely crystalline hafnia", "design": {"dopant": "Sr", "codopant": "Ga", "share": 50}, "added_cations_1e14_per_cm2": {"Ga": 3.63, "Sr": 3.63}, "method": "Learned potentials made this structure. NEP89 quenched the two films, and PET-MAD relaxed them, and then, with every mass set to 25 u, melted the middle of the stack at 5000 K, held it at 3200 K for 4.5 ps, cooled it to 1400 K in 9 ps and then to 100 K, and relaxed it. r²SCAN at 500 eV (PAW, Γ point, dipole correction) then relaxed it for up to 12 steps, towards 0.12 eV/Å. Atoms tagged 0 stayed where the potentials put them, and those tagged 2 moved as one body. The undoped stacks' and crystalline oxides' values were calculated beforehand in the DFT code, with the same PAW files. A threshold shift is the vacuum step of a blank, which is the same stack with a layer of HfO₂, less this stack's.", "check_against_measurements": "This method missed its check: for six elements, differences between mean shifts were 0.32 V off, where 0.25 was allowed and predicting no change gives 0.44. That supports a large change's direction, and not its size. The other quantities are unchecked. No measured shift was compared for Ga. Measured with Sr alone, in other stacks: the most negative of five caps of unknown dose (Kirsch et al., Applied Physics Letters, 2008), whose shifts were 0.25 to 0.6 V in size (Sivasubramani et al., VLSI Symposium 2007).", "limits": "There is no silicon channel, gate metal or fixed charge, and the layer was put at the interface by hand. The potentials have no explicit long-range electrostatics. PET-MAD's energies favour large dipoles more than r²SCAN's do, so it probably exaggerates differences between layers. The slab's free faces can set its gap. The melt's height is fixed by an assumed volume for each oxide, which the added thickness mostly repeats.", "note": "This is one small glass. Its step scatters from glass to glass by 0.6 to 1.2 V, depending on the layer, so only the mean of many is a prediction. A state's shares are as the DFT code divides it among the atoms, and another division would give other shares.", "zero_of_the_shifts": "The blank only adds HfO₂ to HfO₂, which should shift nothing, yet its vacuum step lies 0.26 ± 0.05 V from that of the stack with no layer, for an unknown cause. So the zero of these shifts is unsure by about that much, and those from the blank were mostly more negative than the measured ones.", "threshold_shift_of_all_cells_V": {"mean": -0.615, "standard_error": 0.08, "cells": 128, "mean_from_the_stack_with_no_layer": -0.35}, "r2SCAN": {"vacuum_step_hafnia_less_silica_eV": 0.033, "slab_gap_eV": 3.357, "highest_filled_state_shares": {"Si": 0.0, "O": 0.96, "Hf": 0.04, "Sr": 0.0, "Ga": 0.0}, "lowest_empty_state_shares": {"Si": 0.06, "O": 0.58, "Hf": 0.08, "Sr": 0.05, "Ga": 0.22}, "threshold_shift_V": -0.994, "largest_force_left_eV_per_angstrom": 0.095, "dopants": {"Ga": {"effective_coordination_number": 4.18, "oxygen_bond_angstrom": 1.874, "share_of_its_oxygens_on_Si": 0.4, "share_of_its_oxygens_on_Hf": 0.6}, "Sr": {"effective_coordination_number": 5.75, "oxygen_bond_angstrom": 2.569, "share_of_its_oxygens_on_Si": 0.26, "share_of_its_oxygens_on_Hf": 0.78}}, "Si_O_Si_bridges": 44, "oxygens_on_one_Si": 8, "O_O_bonds": 0}, "structure_from_the_learned_potentials": {"cell_angstrom": [10.5, 10.5, 29.0], "elements": "Si O Si O O Si Si O Si O O O O Si O Si O O O O Si O Si O O Si Si Si O O O O Si O O Si O O O Si O O O Si O Si O O O O O O O Si Si O O O O O O O Si Si Si O Si O O Si O O Hf Hf Hf Hf Hf O O O Hf Hf O Hf Hf O O O O O O Hf O O O O O O Hf Hf O Hf O O O O O O Hf O O O Hf O Hf O Hf Hf O O O O O Hf O Hf O O O O O Hf Hf O Hf Hf O O O O O O O O O O Sr Ga O O Ga Sr O O Sr Ga Ga O O O Sr O", "tags": "111100101001000000000101111000010101001010100010101100110001111111110011222122222111221121121212111112121112121222121121221212121221122121112122111111111111111111", "positions_angstrom": [[7.126, 4.788, 9.228], [4.888, 2.508, 11.839], [2.247, 0.35, 13.586], [0.518, 0.841, 10.023], [0.617, 8.298, 5.872], [5.634, 7.336, 8.553], [5.398, 4.045, 11.564], [6.863, 6.361, 9.002], [0.112, 9.289, 12.352], [8.092, 10.269, 7.948], [0.619, 5.64, 6.008], [4.974, 8.102, 9.805], [3.835, 1.949, 5.382], [0.667, 4.243, 6.838], [4.625, 6.351, 7.727], [8.202, 0.136, 6.354], [4.425, 3.103, 7.623], [7.179, 9.641, 5.542], [0.771, 4.534, 8.436], [8.822, 2.155, 8.582], [4.677, 1.736, 8.462], [5.826, 4.147, 10.0], [8.435, 2.931, 7.216], [2.613, 9.466, 9.796], [8.741, 2.3, 14.366], [2.92, 6.157, 11.69], [3.968, 1.292, 11.295], [1.352, 7.004, 6.468], [7.817, 1.752, 6.231], [5.42, 7.312, 5.38], [9.778, 3.491, 6.516], [9.963, 0.278, 12.376], [3.579, 0.453, 6.025], [6.586, 4.285, 12.627], [2.006, 3.444, 6.405], [3.856, 8.875, 10.662], [9.753, 10.49, 5.873], [1.272, 7.04, 8.101], [3.419, 7.714, 11.726], [5.799, 8.831, 5.947], [4.501, 10.231, 11.378], [2.869, 7.014, 5.919], [7.58, 4.554, 15.813], [7.788, 0.97, 8.997], [6.238, 1.427, 8.786], [0.658, 9.84, 6.37], [8.292, 4.749, 10.351], [2.009, 0.063, 5.815], [10.136, 6.404, 10.122], [0.725, 9.852, 7.979], [8.298, 0.729, 10.509], [7.888, 7.05, 11.752], [3.978, 0.544, 7.603], [3.627, 3.347, 6.228], [0.501, 5.485, 13.63], [2.684, 1.324, 12.313], [5.976, 8.555, 7.54], [4.214, 4.76, 5.629], [7.401, 4.099, 7.739], [1.931, 6.031, 12.981], [0.24, 6.347, 14.972], [3.728, 1.733, 9.778], [8.985, 5.966, 11.216], [0.923, 5.944, 9.263], [9.793, 1.221, 11.041], [4.12, 5.046, 11.896], [1.04, 9.858, 9.577], [9.79, 5.468, 12.554], [4.566, 9.791, 5.464], [4.319, 6.324, 6.124], [0.324, 8.924, 10.759], [2.18, 5.827, 10.297], [6.865, 4.343, 22.088], [9.452, 2.59, 23.186], [4.202, 9.592, 23.179], [2.622, 6.424, 18.897], [9.455, 9.59, 23.184], [8.306, 0.843, 23.612], [5.456, 6.091, 21.603], [2.734, 6.092, 21.799], [1.618, 4.343, 22.09], [7.038, 3.349, 14.323], [8.255, 8.37, 17.308], [6.171, 1.159, 18.181], [9.452, 6.089, 23.186], [5.496, 4.346, 23.563], [9.582, 10.426, 18.581], [1.344, 4.909, 19.702], [0.246, 7.845, 23.552], [4.358, 0.857, 19.024], [6.205, 0.351, 16.163], [1.619, 7.843, 22.083], [1.586, 9.443, 13.096], [8.304, 4.343, 23.614], [5.19, 7.652, 15.768], [0.245, 4.338, 23.56], [5.074, 4.736, 15.134], [1.801, 0.27, 19.776], [5.716, 6.197, 19.522], [6.626, 8.857, 16.259], [4.03, 4.934, 19.125], [6.868, 7.838, 22.084], [6.947, 7.707, 20.013], [2.732, 2.595, 21.803], [4.217, 7.609, 19.504], [8.02, 2.192, 17.644], [5.552, 2.087, 14.289], [0.207, 2.585, 21.604], [4.272, 4.497, 17.045], [7.986, 6.089, 21.792], [0.23, 8.921, 16.557], [5.453, 2.601, 21.603], [6.869, 0.843, 22.085], [2.731, 9.594, 21.791], [7.979, 9.363, 19.328], [5.495, 0.844, 23.551], [3.576, 9.639, 19.599], [0.647, 9.198, 18.732], [8.306, 7.836, 23.612], [6.991, 4.58, 19.835], [7.981, 2.594, 21.798], [3.055, 7.846, 23.61], [7.126, 0.677, 19.9], [4.202, 2.594, 23.189], [3.064, 6.14, 16.99], [1.616, 0.842, 22.085], [9.703, 8.388, 13.282], [3.055, 0.841, 23.61], [0.822, 3.939, 13.996], [0.204, 9.594, 21.599], [5.496, 7.843, 23.555], [9.733, 7.178, 16.512], [7.517, 4.081, 17.887], [3.055, 4.346, 23.62], [4.204, 6.093, 23.188], [10.136, 6.126, 19.566], [5.454, 9.588, 21.596], [2.625, 9.102, 17.935], [0.683, 6.901, 17.99], [7.786, 7.192, 15.06], [0.211, 6.088, 21.606], [2.953, 3.163, 16.701], [0.246, 0.838, 23.558], [7.978, 9.59, 21.802], [6.141, 5.798, 17.554], [1.675, 7.892, 20.054], [2.565, 2.556, 19.08], [7.905, 8.01, 13.338], [3.593, 10.463, 14.426], [9.583, 8.035, 19.662], [5.486, 0.299, 14.429], [3.204, 3.26, 14.272], [6.231, 9.518, 18.186], [6.786, 9.435, 14.079], [9.526, 0.757, 16.301], [6.298, 6.073, 15.645], [10.346, 2.457, 13.485], [1.154, 1.283, 14.362], [9.047, 5.517, 17.992], [9.986, 2.666, 11.69], [2.662, 8.113, 15.681], [5.64, 3.111, 17.748]]}, "structure_after_r2SCAN": {"cell_angstrom": [10.5, 10.5, 29.0], "elements": "Si O Si O O Si Si O Si O O O O Si O Si O O O O Si O Si O O Si Si Si O O O O Si O O Si O O O Si O O O Si O Si O O O O O O O Si Si O O O O O O O Si Si Si O Si O O Si O O Hf Hf Hf Hf Hf O O O Hf Hf O Hf Hf O O O O O O Hf O O O O O O Hf Hf O Hf O O O O O O Hf O O O Hf O Hf O Hf Hf O O O O O Hf O Hf O O O O O Hf Hf O Hf Hf O O O O O O O O O O Sr Ga O O Ga Sr O O Sr Ga Ga O O O Sr O", "tags": "111100101001000000000101111000010101001010100010101100110001111111110011222122222111221121121212111112121112121222121121221212121221122121112122111111111111111111", "positions_angstrom": [[7.137, 4.781, 9.208], [4.666, 2.614, 11.826], [2.282, 0.077, 13.555], [0.515, 0.791, 10.03], [0.617, 8.298, 5.872], [5.634, 7.336, 8.553], [5.451, 4.024, 11.518], [6.863, 6.361, 9.002], [0.09, 9.128, 12.26], [8.092, 10.269, 7.948], [0.619, 5.64, 6.008], [4.969, 8.084, 9.799], [3.835, 1.949, 5.382], [0.667, 4.243, 6.838], [4.625, 6.351, 7.727], [8.202, 0.136, 6.354], [4.425, 3.103, 7.623], [7.179, 9.641, 5.542], [0.771, 4.534, 8.436], [8.822, 2.155, 8.582], [4.677, 1.736, 8.462], [5.847, 4.1, 9.945], [8.435, 2.931, 7.216], [2.626, 9.466, 9.81], [8.804, 1.848, 14.297], [3.018, 6.129, 11.646], [3.96, 1.253, 11.293], [1.352, 7.004, 6.468], [7.817, 1.752, 6.231], [5.42, 7.312, 5.38], [9.778, 3.491, 6.516], [9.948, 0.111, 12.331], [3.579, 0.453, 6.025], [6.745, 4.013, 12.467], [2.006, 3.444, 6.405], [3.872, 8.869, 10.668], [9.753, 10.49, 5.873], [1.272, 7.04, 8.101], [3.424, 7.709, 11.727], [5.799, 8.831, 5.947], [4.579, 10.216, 11.338], [2.869, 7.014, 5.919], [7.841, 4.106, 15.532], [7.788, 0.97, 8.997], [6.238, 1.427, 8.786], [0.658, 9.84, 6.37], [8.373, 4.644, 10.228], [2.009, 0.063, 5.815], [10.212, 6.33, 10.145], [0.725, 9.852, 7.979], [8.285, 0.697, 10.501], [7.907, 6.801, 11.697], [3.978, 0.544, 7.603], [3.627, 3.347, 6.228], [0.587, 5.266, 13.549], [2.696, 1.127, 12.316], [5.976, 8.555, 7.54], [4.214, 4.76, 5.629], [7.401, 4.099, 7.739], [2.029, 5.814, 12.902], [0.358, 6.172, 14.852], [3.73, 1.686, 9.77], [9.058, 5.789, 11.177], [0.988, 5.925, 9.263], [9.788, 1.127, 11.059], [4.333, 5.182, 11.845], [1.047, 9.825, 9.567], [9.875, 5.27, 12.486], [4.566, 9.791, 5.464], [4.319, 6.324, 6.124], [0.304, 8.831, 10.654], [2.292, 5.809, 10.235], [7.257, 3.674, 21.78], [9.844, 1.921, 22.879], [4.594, 8.923, 22.871], [2.972, 5.831, 18.576], [9.846, 8.92, 22.876], [8.698, 0.174, 23.304], [5.848, 5.422, 21.296], [3.126, 5.423, 21.491], [2.01, 3.674, 21.782], [7.115, 2.918, 14.1], [8.463, 8.325, 16.959], [6.433, 0.693, 17.955], [9.844, 5.42, 22.878], [5.888, 3.676, 23.255], [9.944, 9.963, 18.562], [1.722, 4.246, 19.386], [0.638, 7.176, 23.245], [4.672, 0.463, 18.81], [6.179, -0.122, 16.036], [2.011, 7.174, 21.775], [1.564, 9.243, 12.979], [8.696, 3.674, 23.306], [5.318, 7.109, 15.48], [0.637, 3.669, 23.252], [5.358, 4.178, 14.87], [2.249, -0.291, 19.584], [6.054, 5.582, 19.257], [6.631, 8.393, 16.108], [4.373, 4.329, 18.829], [7.26, 7.169, 21.776], [7.324, 7.088, 19.695], [3.123, 1.926, 21.495], [4.522, 6.966, 19.344], [8.355, 1.66, 17.431], [5.686, 1.591, 13.919], [0.599, 1.916, 21.296], [4.59, 3.899, 16.804], [8.378, 5.42, 21.485], [0.585, 8.484, 16.577], [5.845, 1.932, 21.295], [7.261, 0.174, 21.777], [3.123, 8.924, 21.483], [8.276, 8.807, 19.035], [5.887, 0.175, 23.244], [4.202, 9.07, 19.281], [1.029, 8.775, 18.693], [8.697, 7.166, 23.304], [7.321, 3.955, 19.516], [8.373, 1.925, 21.49], [3.447, 7.177, 23.302], [7.426, 0.068, 19.614], [4.594, 1.925, 22.881], [3.442, 5.555, 16.672], [2.008, 0.173, 21.777], [9.71, 8.196, 13.177], [3.447, 0.172, 23.302], [0.883, 3.725, 13.952], [0.596, 8.925, 21.291], [5.888, 7.174, 23.248], [9.952, 6.821, 16.529], [7.888, 3.564, 17.574], [3.447, 3.677, 23.312], [4.596, 5.424, 22.881], [10.598, 5.548, 19.272], [5.846, 8.919, 21.288], [3.02, 8.457, 17.819], [1.082, 6.126, 17.579], [7.921, 6.819, 14.971], [0.603, 5.419, 21.298], [3.245, 2.596, 16.455], [0.637, 0.169, 23.25], [8.37, 8.921, 21.494], [6.437, 5.306, 17.282], [1.77, 7.07, 19.75], [2.781, 1.989, 18.822], [7.95, 7.697, 13.293], [3.622, 10.075, 14.32], [9.876, 7.445, 19.042], [5.504, -0.128, 14.288], [3.241, 3.018, 14.094], [6.185, 8.916, 18.08], [6.764, 9.015, 13.954], [9.752, 0.135, 16.174], [6.513, 5.598, 15.403], [10.403, 2.209, 13.528], [1.218, 1.009, 14.363], [9.312, 5.071, 17.753], [10.004, 2.542, 11.746], [2.77, 7.562, 15.521], [6.024, 2.588, 17.392]]}, "run_times": ["melt and quench of 2 cells with the learned potential PET-MAD, 64 runs (162 atoms): 2,303 to 5,479 s each on 4 vCPUs (AMD EPYC, Intel Xeon).", "r²SCAN relaxation, 128 runs (162 atoms): 106 to 926 s each on 16 vCPUs (AMD EPYC, Intel Xeon).", "HSE06 single point, 4 runs (162 atoms): 407 to 569 s each on 16 vCPUs (AMD EPYC)."]}